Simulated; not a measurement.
{"formula": "Ni5Ir", "space_group": "Amm2", "property": "orbital make-up of the electronic states", "method": {"name": "r²SCAN, with Löwdin's projections of the states", "program": "our DFT code", "known_error": "In our tests on 61 crystals, our DFT code and VASP agreed within 0.05 eV on a centre and 1 point on a share nine times in ten, but another choice of orbitals often changes a share by 10 to 60% of itself, and typically moves a centre by 0.1 eV, or by 0.3 for an early metal's d and 0.7 for a metal's p."}, "notes": ["Our DFT code projects the states on free atoms' orbitals, made orthogonal by Löwdin's method, and our own script averages over energy, so counts and shares are approximate.", "A shell's centre is the mean energy of the middle 80% of its filled states, over all its element's atoms, and its marks are the means around their 10% and 90% points. Its count includes its share of the bonds, so a formally empty shell has one too.", "Energies are from the Fermi level, and states are counted down to −12 eV. A shell may have gaps between its marks, so its centre is a mean and needn't be a level. Weight in a distant band can pull a mark far out, and the centre too.", "Densities of states are of both spins, and are converged to about 5%, except beside narrow peaks and in dips. Those at the Fermi level are averaged over about 0.1 eV, so beside a steep edge they take in its tail.", "The rest of the states lies in shells that aren't named, such as most elements' outer s, or in no orbital, as between the atoms. Most metals' empty p shells aren't projected on, so their neighbours' counts and shares take in part of that weight.", "These states are calculated without spin–orbit coupling, which would split Ir 5d.", "The remaining notes are on the crystal's structure and ground state.", "The magnetic orders were compared without spin–orbit coupling, which is strong on Ir, and can change which is lowest.", "r²SCAN can give a metal moments that are too large, or that the real one lacks, and can choose the wrong order."], "values": {"filled_shells": {"Ni 3d": {"electrons_per_atom": 8.8, "centre_eV": -2.32, "lower_mark_eV": -4.4, "upper_mark_eV": -0.7}, "Ir 5d": {"electrons_per_atom": 8.0, "centre_eV": -3.9, "lower_mark_eV": -6.3, "upper_mark_eV": -0.8}}, "states_at_the_fermi_level_per_eV_per_atom": 1.26, "mean_states_per_eV_per_atom_in_ranges_from_the_fermi_level": {"−1.5 to 0 eV": 1.66, "−0.3 to 0 eV": 1.25, "0 to 0.3 eV": 1.41, "0 to 1.5 eV": 0.75}, "shares_at_the_fermi_level_percent": {"Ni 3d": 82, "Ir 5d": 12, "the rest": 6}, "states_at_the_fermi_level_per_eV_per_atom_of_its_element": {"Ni 3d": 1.24, "Ir 5d": 0.93}}, "structure": {"cell": {"a": 4.107, "b": 2.55, "c": 12.996}, "sites": [["Ni", "2a", 0, 0, 0], ["Ni", "2a", 0, 0, 0.3245], ["Ni", "2a", 0, 0, 0.6598], ["Ni", "2b", 0.5, 0, 0.2161], ["Ni", "2b", 0.5, 0, 0.5548], ["Ir", "2b", 0.5, 0, 0.885]], "relaxed_in": "r²SCAN", "starting_structure": "a calculated one from the Alexandria database"}, "ground_state": {"method": "r²SCAN", "program": "our DFT code", "energy_above_hull_meV_per_atom": 61, "magnetic_order": "ferromagnetic"}, "notes_on_the_results": {"notes": ["Within 1.5 eV of the Fermi level the density of states, per eV and atom and averaged over about 0.1 eV, is highest (2.46) at the lower end of that range. Within 1.5 eV of the Fermi level it is lowest (0.31) at the upper end of that range.", "The remaining notes are on the crystal's structure and ground state.", "Another structure of this formula, one from Alexandria in space group C2/m, lies 46 meV per atom below the crystal."]}, "run_times": {"this_property": ["Our DFT code, r²SCAN single point with density of states (6 atoms, 1,764 k-points, 10,816-point k-mesh for the density of states, spin-polarised): 92 s on 16 vCPUs (AMD EPYC)."]}}